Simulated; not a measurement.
{"formula": "BaLa2CoO5", "space_group": "Immm", "property": "electric field gradients and quadrupole couplings", "method": {"name": "r²SCAN+U (U = 2.3 eV on Co)", "program": "dft", "known_error": "In our tests on 74 crystals, none a known magnet or with a U, 83 quadrupole couplings lay typically 10% from the measured ones, but small ones can be far off, and in four salts with nearly degenerate d orbitals Fe's Mössbauer splittings were mostly 1.6 to 3 times too large."}, "notes": ["The gradients are for atoms at rest. Vzz is the tensor's principal value of largest size. A coupling is the size of eQVzz/h, for the isotope's tabulated quadrupole moment Q (Stone, IAEA, INDC(NDS)-0833, 2021). A site's number counts its element's sites in the structure's order.", "The gradients are those of the magnetic state, whose order, uneven filling of the orbitals or slight distortion can give a site a gradient or an asymmetry that the structure's symmetry forbids. Where it makes a site's atoms differ, the largest is given. An NQR line leaves out the hyperfine field of that order, which would split it.", "The remaining notes are on the crystal's structure and ground state.", "In our tests on oxides, the gap in r²SCAN with a U missed measured ones by 0.5 eV on average, and was about as often too wide as too narrow.", "r²SCAN+U can choose the wrong magnetic order, or give one to a crystal that really has none."], "caution": "Some of these results are doubtful; see the notes after them.", "structure": {"cell": {"a": 3.866, "b": 6.063, "c": 11.983}, "sites": [["Ba", "2a", 0, 0, 0], ["La", "4j", 0.5, 0, 0.2974], ["Co", "2c", 0.5, 0.5, 0], ["O", "2d", 0.5, 0, 0.5], ["O", "8l", 0, 0.2436, 0.3568]], "relaxed_in": "r²SCAN+U (U = 2.3 eV on Co)", "starting_structure": "a calculated one from the Open Quantum Materials Database"}, "values": {"sites": {"Ba": {"Vzz_1e21_V_per_m2": 8.01, "asymmetry": 0.82, "isotope": "137Ba", "quadrupole_coupling_size_MHz": 45.7, "highest_NQR_line_MHz": 25.3}, "La": {"Vzz_1e21_V_per_m2": -10.9, "asymmetry": 0.54, "isotope": "139La", "quadrupole_coupling_size_MHz": 54.1, "highest_NQR_line_MHz": 11.2}, "Co": {"Vzz_1e21_V_per_m2": 10.6, "asymmetry": 0.57, "Vzz_axis": "along b", "isotope": "59Co", "quadrupole_coupling_size_MHz": 108, "highest_NQR_line_MHz": 22.3}, "O1": {"Vzz_1e21_V_per_m2": -5.03, "asymmetry": 0.77, "isotope": "17O", "quadrupole_coupling_size_MHz": 3.11, "highest_NQR_line_MHz": 0.856}, "O2": {"Vzz_1e21_V_per_m2": -0.89, "asymmetry": 0.91, "isotope": "17O", "quadrupole_coupling_size_MHz": 0.548, "highest_NQR_line_MHz": 0.147}}}, "ground_state": {"method": "r²SCAN+U", "program": "dft", "energy_above_hull_meV_per_atom": 18, "magnetic_order": "antiferromagnetic"}, "notes_on_the_results": {"notes": ["By Löwdin's projections, Co's d orbitals hold 7.25 electrons, and dxy + dx²−y² − (dxz + dyz)/2 − dz² is +0.17, with z along the axis of Vzz. These counts move charge from anions to cations, so they compare only between sites with like neighbours, and to about 0.03 electron. A positive imbalance makes Vzz more positive, but uneven p orbitals, which aren't counted, often outweigh it.", "Where the asymmetry is near 1, Vzz's sign and axis say little.", "The remaining notes are on the crystal's structure and ground state.", "The crystal lies 18 meV per atom above another structure of this formula, one from our own calculations in space group I4/mcm.", "The electrons with a U may settle in several states, and this is the lowest that a search found in this cell."]}, "run_times": {"this_property": ["r²SCAN+U single point with electric field gradients (18 atoms, 160 k-points, spin-polarised): 31 s on 16 vCPUs (AMD EPYC).", "r²SCAN+U single point (18 atoms, 160 k-points, spin-polarised): 25 s on 16 vCPUs (AMD EPYC).", "Together these used 15 vCPU-minutes."]}}